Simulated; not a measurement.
{"material": "amorphous Ca₀.₈Al₀.₂O₁.₁ on GaN", "family": "amorphous insulators on GaN and silicon carbide", "design": {"channel": "GaN", "host": "Ca", "guest": "Al", "share": 0.2, "nitrogen": 0}, "what": "one periodic stack of amorphous Ca₀.₈Al₀.₂O₁.₁ and GaN(0001), with two interfaces", "formula": "Al12Ca48Ga120H18N120O75", "method": "Quenched from the melt with the learned potential PET-MAD, and partly relaxed in r²SCAN with the channel's inner planes held. The barriers use this stack's line-up, HSE06 edges for the channel, and dielectric-dependent PBE0 edges for the vibrating glass. The channel is two mirrored halves, whose backs are capped with hydrogen and face each other across a gap.", "check_against_measurements": {"summary": "Barriers for holes were compared with 18 photoemission values from three groups, mostly of simple oxides on GaN. A change of insulator within one group's values was 0.63 eV off, against 1.03 eV for predicting no change, but among the metal oxides alone it was hardly better than predicting no change. Barriers for electrons failed the same check (1.6 eV off, no better than no change), and oxynitrides, the interface's own dipole and the other properties are unchecked.", "properties": {"barrier for holes": {"bar": "missed, with an error in a change of 0.63 eV, where 0.5 was allowed and predicting no change gives 1.03", "least_change_taken_as_resolved": "0.65 eV"}}, "failed": {"barrier for electrons": "an error in a change of 1.63 eV, against a bar of 0.50 and 1.60 for predicting no change"}}, "known_limit": "Against 12 measured cases on GaN and SiC, ten of this method's conduction edges were within about 0.8 eV, as often high as low. MgO's was about 3 eV too low, and that of an oxide of Al and Ti 1.5 eV too high. So a change in the barrier for electrons between insulators was no better than predicting none.", "caveats": ["By our own rule, a cell is partly crystallised if its cations' strongest Bragg peak is over half a perfect crystal's. Glassy ones have 0.15 to 0.4 of it, and some lie between.", "The hybrid's gaps of these glasses can miss those of real films by about 2 eV either way. Silica's is 9.9 eV against a measured 8.9 (Afanas'ev and Stesmans, 2000), and MgO's barriers on GaN are 2.3 eV for holes and 0.1 for electrons, against a measured 1.2 and 2.8 (Supardan and colleagues, 2019)."], "quench_ps": 13.8, "partly_crystallised": false, "strongest_bragg_peak_of_the_cations": 0.276, "barriers_ev": {"electrons": 1.196, "holes": 1.124}, "r2scan_gap_at_one_k_point_ev": 2.144, "largest_force_left_ev_angstrom": 0.148, "structure_from_learned_potential": {"lattice_angstrom": [[9.567, 5.524, 0.0], [-9.567, 5.524, 0.0], [0.0, 0.0, 51.952]], "sites_fractional": [["Ga", 0.0018, 0.5046, 0.5396], ["Ga", 0.1634, 0.8228, 0.5412], ["Ga", 0.0138, 0.0049, 0.543], ["Ga", 0.1657, 0.343, 0.5404], ["Ga", 0.3427, 0.6656, 0.5419], ["Ga", 0.3343, 0.169, 0.5328], ["Ga", 0.4979, 0.4891, 0.5422], ["Ga", 0.6744, 0.8408, 0.5423], ["Ga", 0.5003, 0.0001, 0.5306], ["Ga", 0.6642, 0.3233, 0.5414], ["Ga", 0.8252, 0.6651, 0.5435], ["Ga", 0.8379, 0.1657, 0.5398], ["N", 0.1762, 0.6668, 0.5273], ["N", 0.3298, 0.9979, 0.5276], ["N", 0.1699, 0.1736, 0.5274], ["N", 0.3395, 0.4995, 0.528], ["N", 0.5057, 0.8355, 0.5273], ["N", 0.5038, 0.3315, 0.5268], ["N", 0.6599, 0.665, 0.5295], ["N", 0.8442, 0.0007, 0.5284], ["N", 0.6701, 0.1648, 0.5262], ["N", 0.826, 0.4974, 0.529], ["N", 0.9993, 0.8307, 0.5295], ["N", 0.9975, 0.3351, 0.5269], ["Ga", 0.1682, 0.6662, 0.4903], ["Ga", 0.3302, 0.9979, 0.4883], ["Ga", 0.1638, 0.1673, 0.4896], ["Ga", 0.3345, 0.4998, 0.4907], ["Ga", 0.5007, 0.8297, 0.4894], ["Ga", 0.5029, 0.3362, 0.4892], ["Ga", 0.666, 0.6663, 0.4915], ["Ga", 0.8347, 0.9996, 0.4909], ["Ga", 0.6704, 0.1698, 0.4888], ["Ga", 0.8327, 0.5007, 0.4911], ["Ga", 0.9986, 0.8326, 0.4914], ["Ga", 0.9999, 0.3341, 0.49], ["N", 0.0, 0.5, 0.4778], ["N", 0.1667, 0.8333, 0.4778], ["N", 0.0, 0.0, 0.4778], ["N", 0.1667, 0.3333, 0.4778], ["N", 0.3333, 0.6667, 0.4778], ["N", 0.3333, 0.1667, 0.4778], ["N", 0.5, 0.5, 0.4778], ["N", 0.6667, 0.8333, 0.4778], ["N", 0.5, 0.0, 0.4778], ["N", 0.6667, 0.3333, 0.4778], ["N", 0.8333, 0.6667, 0.4778], ["N", 0.8333, 0.1667, 0.4778], ["Ga", 0.0, 0.5, 0.4401], ["Ga", 0.1667, 0.8333, 0.4401], ["Ga", 0.0, 0.0, 0.4401], ["Ga", 0.1667, 0.3333, 0.4401], ["Ga", 0.3333, 0.6667, 0.4401], ["Ga", 0.3333, 0.1667, 0.4401], ["Ga", 0.5, 0.5, 0.4401], ["Ga", 0.6667, 0.8333, 0.4401], ["Ga", 0.5, 0.0, 0.4401], ["Ga", 0.6667, 0.3333, 0.4401], ["Ga", 0.8333, 0.6667, 0.4401], ["Ga", 0.8333, 0.1667, 0.4401], ["N", 0.1667, 0.6667, 0.4278], ["N", 0.3333, 1.0, 0.4278], ["N", 0.1667, 0.1667, 0.4278], ["N", 0.3333, 0.5, 0.4278], ["N", 0.5, 0.8333, 0.4278], ["N", 0.5, 0.3333, 0.4278], ["N", 0.6667, 0.6667, 0.4278], ["N", 0.8333, 1.0, 0.4278], ["N", 0.6667, 0.1667, 0.4278], ["N", 0.8333, 0.5, 0.4278], ["N", 0.0, 0.8333, 0.4278], ["N", 1.0, 0.3333, 0.4278], ["Ga", 0.1667, 0.6667, 0.3901], ["Ga", 0.3333, 1.0, 0.3901], ["Ga", 0.1667, 0.1667, 0.3901], ["Ga", 0.3333, 0.5, 0.3901], ["Ga", 0.5, 0.8333, 0.3901], ["Ga", 0.5, 0.3333, 0.3901], ["Ga", 0.6667, 0.6667, 0.3901], ["Ga", 0.8333, 1.0, 0.3901], ["Ga", 0.6667, 0.1667, 0.3901], ["Ga", 0.8333, 0.5, 0.3901], ["Ga", 0.0, 0.8333, 0.3901], ["Ga", 1.0, 0.3333, 0.3901], ["N", 0.0, 0.5, 0.3778], ["N", 0.1667, 0.8333, 0.3778], ["N", 0.0, 0.0, 0.3778], ["N", 0.1667, 0.3333, 0.3778], ["N", 0.3333, 0.6667, 0.3778], ["N", 0.3333, 0.1667, 0.3778], ["N", 0.5, 0.5, 0.3778], ["N", 0.6667, 0.8333, 0.3778], ["N", 0.5, 0.0, 0.3778], ["N", 0.6667, 0.3333, 0.3778], ["N", 0.8333, 0.6667, 0.3778], ["N", 0.8333, 0.1667, 0.3778], ["Ga", 0.0, 0.5, 0.3401], ["Ga", 0.1667, 0.8333, 0.3401], ["Ga", 0.0, 0.0, 0.3401], ["Ga", 0.1667, 0.3333, 0.3401], ["Ga", 0.3333, 0.6667, 0.3401], ["Ga", 0.3333, 0.1667, 0.3401], ["Ga", 0.5, 0.5, 0.3401], ["Ga", 0.6667, 0.8333, 0.3401], ["Ga", 0.5, 0.0, 0.3401], ["Ga", 0.6667, 0.3333, 0.3401], ["Ga", 0.8333, 0.6667, 0.3401], ["Ga", 0.8333, 0.1667, 0.3401], ["N", 0.1667, 0.6667, 0.3278], ["N", 0.3333, 1.0, 0.3278], ["N", 0.1667, 0.1667, 0.3278], ["N", 0.3333, 0.5, 0.3278], ["N", 0.5, 0.8333, 0.3278], ["N", 0.5, 0.3333, 0.3278], ["N", 0.6667, 0.6667, 0.3278], ["N", 0.8333, 1.0, 0.3278], ["N", 0.6667, 0.1667, 0.3278], ["N", 0.8333, 0.5, 0.3278], ["N", 0.0, 0.8333, 0.3278], ["N", 1.0, 0.3333, 0.3278], ["H", 0.3333, 1.0, 0.3081], ["H", 0.1667, 0.1667, 0.3081], ["H", 0.3333, 0.5, 0.3081], ["H", 0.5, 0.8333, 0.3081], ["H", 0.6667, 0.6667, 0.3081], ["H", 0.6667, 0.1667, 0.3081], ["H", 0.8333, 0.5, 0.3081], ["H", 0.0, 0.8333, 0.3081], ["H", 1.0, 0.3333, 0.3081], ["Ga", 0.9927, 0.4971, 0.9991], ["Ga", 0.1612, 0.8283, 0.0005], ["Ga", 0.0027, 0.9945, 0.9987], ["Ga", 0.1654, 0.3302, 0.9988], ["Ga", 0.3283, 0.6607, 0.0005], ["Ga", 0.3305, 0.1701, 0.0088], ["Ga", 0.4955, 0.5008, 0.9956], ["Ga", 0.6708, 0.8359, 0.9988], ["Ga", 0.5036, 0.9995, 0.0071], ["Ga", 0.6527, 0.3206, 0.9994], ["Ga", 0.8252, 0.6603, 0.996], ["Ga", 0.8372, 0.1663, 0.9981], ["N", 0.1624, 0.6639, 0.0127], ["N", 0.3337, 0.0008, 0.0124], ["N", 0.1621, 0.1643, 0.0137], ["N", 0.3319, 0.4965, 0.0118], ["N", 0.4976, 0.8297, 0.0125], ["N", 0.4973, 0.3376, 0.0127], ["N", 0.6616, 0.6638, 0.0108], ["N", 0.8385, 0.0011, 0.0118], ["N", 0.6701, 0.1647, 0.0134], ["N", 0.8211, 0.4924, 0.011], ["N", 0.9944, 0.8248, 0.0119], ["N", 0.0004, 0.3332, 0.0119], ["Ga", 0.1656, 0.6652, 0.0499], ["Ga", 0.3318, 0.998, 0.0517], ["Ga", 0.1626, 0.1665, 0.0511], ["Ga", 0.3337, 0.4987, 0.0492], ["Ga", 0.5002, 0.8303, 0.0506], ["Ga", 0.5032, 0.3379, 0.0506], ["Ga", 0.6665, 0.6658, 0.0485], ["Ga", 0.8341, 0.0005, 0.0492], ["Ga", 0.6703, 0.1691, 0.0508], ["Ga", 0.8326, 0.5006, 0.0488], ["Ga", 0.9977, 0.8315, 0.0493], ["Ga", 0.0002, 0.3337, 0.0492], ["N", 0.0, 0.5, 0.0623], ["N", 0.1667, 0.8333, 0.0623], ["N", 0.0, 0.0, 0.0623], ["N", 0.1667, 0.3333, 0.0623], ["N", 0.3333, 0.6667, 0.0623], ["N", 0.3333, 0.1667, 0.0623], ["N", 0.5, 0.5, 0.0623], ["N", 0.6667, 0.8333, 0.0623], ["N", 0.5, 0.0, 0.0623], ["N", 0.6667, 0.3333, 0.0623], ["N", 0.8333, 0.6667, 0.0623], ["N", 0.8333, 0.1667, 0.0623], ["Ga", 0.0, 0.5, 0.1], ["Ga", 0.1667, 0.8333, 0.1], ["Ga", 0.0, 0.0, 0.1], ["Ga", 0.1667, 0.3333, 0.1], ["Ga", 0.3333, 0.6667, 0.1], ["Ga", 0.3333, 0.1667, 0.1], ["Ga", 0.5, 0.5, 0.1], ["Ga", 0.6667, 0.8333, 0.1], ["Ga", 0.5, 0.0, 0.1], ["Ga", 0.6667, 0.3333, 0.1], ["Ga", 0.8333, 0.6667, 0.1], ["Ga", 0.8333, 0.1667, 0.1], ["N", 0.1667, 0.6667, 0.1123], ["N", 0.3333, 1.0, 0.1123], ["N", 0.1667, 0.1667, 0.1123], ["N", 0.3333, 0.5, 0.1123], ["N", 0.5, 0.8333, 0.1123], ["N", 0.5, 0.3333, 0.1123], ["N", 0.6667, 0.6667, 0.1123], ["N", 0.8333, 1.0, 0.1123], ["N", 0.6667, 0.1667, 0.1123], ["N", 0.8333, 0.5, 0.1123], ["N", 0.0, 0.8333, 0.1123], ["N", 1.0, 0.3333, 0.1123], ["Ga", 0.1667, 0.6667, 0.15], ["Ga", 0.3333, 1.0, 0.15], ["Ga", 0.1667, 0.1667, 0.15], ["Ga", 0.3333, 0.5, 0.15], ["Ga", 0.5, 0.8333, 0.15], ["Ga", 0.5, 0.3333, 0.15], ["Ga", 0.6667, 0.6667, 0.15], ["Ga", 0.8333, 1.0, 0.15], ["Ga", 0.6667, 0.1667, 0.15], ["Ga", 0.8333, 0.5, 0.15], ["Ga", 0.0, 0.8333, 0.15], ["Ga", 1.0, 0.3333, 0.15], ["N", 0.0, 0.5, 0.1623], ["N", 0.1667, 0.8333, 0.1623], ["N", 0.0, 0.0, 0.1623], ["N", 0.1667, 0.3333, 0.1623], ["N", 0.3333, 0.6667, 0.1623], ["N", 0.3333, 0.1667, 0.1623], ["N", 0.5, 0.5, 0.1623], ["N", 0.6667, 0.8333, 0.1623], ["N", 0.5, 0.0, 0.1623], ["N", 0.6667, 0.3333, 0.1623], ["N", 0.8333, 0.6667, 0.1623], ["N", 0.8333, 0.1667, 0.1623], ["Ga", 0.0, 0.5, 0.2], ["Ga", 0.1667, 0.8333, 0.2], ["Ga", 0.0, 0.0, 0.2], ["Ga", 0.1667, 0.3333, 0.2], ["Ga", 0.3333, 0.6667, 0.2], ["Ga", 0.3333, 0.1667, 0.2], ["Ga", 0.5, 0.5, 0.2], ["Ga", 0.6667, 0.8333, 0.2], ["Ga", 0.5, 0.0, 0.2], ["Ga", 0.6667, 0.3333, 0.2], ["Ga", 0.8333, 0.6667, 0.2], ["Ga", 0.8333, 0.1667, 0.2], ["N", 0.1667, 0.6667, 0.2123], ["N", 0.3333, 1.0, 0.2123], ["N", 0.1667, 0.1667, 0.2123], ["N", 0.3333, 0.5, 0.2123], ["N", 0.5, 0.8333, 0.2123], ["N", 0.5, 0.3333, 0.2123], ["N", 0.6667, 0.6667, 0.2123], ["N", 0.8333, 1.0, 0.2123], ["N", 0.6667, 0.1667, 0.2123], ["N", 0.8333, 0.5, 0.2123], ["N", 0.0, 0.8333, 0.2123], ["N", 1.0, 0.3333, 0.2123], ["H", 0.3333, 1.0, 0.2319], ["H", 0.1667, 0.1667, 0.2319], ["H", 0.3333, 0.5, 0.2319], ["H", 0.5, 0.8333, 0.2319], ["H", 0.6667, 0.6667, 0.2319], ["H", 0.6667, 0.1667, 0.2319], ["H", 0.8333, 0.5, 0.2319], ["H", 0.0, 0.8333, 0.2319], ["H", 1.0, 0.3333, 0.2319], ["O", 0.4943, 0.3377, 0.8124], ["O", 0.6813, 0.3738, 0.6237], ["O", 0.8669, 0.1844, 0.8652], ["O", 0.8189, 0.6708, 0.9608], ["Al", 0.0947, 0.6393, 0.8945], ["Al", 0.3567, 0.1192, 0.8852], ["Ca", 0.7856, 0.3434, 0.9454], ["O", 0.2493, 0.9408, 0.8131], ["Ca", 0.2986, 0.8028, 0.7904], ["Ca", 0.8876, 0.6104, 0.6988], ["Ca", 0.9725, 0.3345, 0.7079], ["Ca", 0.9674, 0.6754, 0.5978], ["Ca", 0.3059, 0.1434, 0.8271], ["Ca", 0.8517, 0.119, 0.8227], ["Ca", 0.0896, 0.0707, 0.6718], ["O", 0.085, 0.7149, 0.7661], ["Ca", 0.8344, 0.7783, 0.641], ["Ca", 0.195, 0.4555, 0.7894], ["O", 0.4501, 0.2551, 0.863], ["Ca", 0.5809, 0.658, 0.5933], ["Ca", 0.2137, 0.8399, 0.8507], ["O", 0.1079, 0.6511, 0.713], ["O", 0.0647, 0.8749, 0.6303], ["Al", 0.3956, 0.0679, 0.6936], ["Ca", 0.3811, 0.0842, 0.9514], ["Ca", 0.9669, 0.3517, 0.5949], ["Ca", 0.4895, 0.6643, 0.8287], ["O", 0.0084, 0.5374, 0.5734], ["O", 0.431, 0.9264, 0.9381], ["O", 0.1986, 0.8529, 0.9657], ["Ca", 0.4984, 0.6514, 0.7519], ["Ca", 0.6584, 0.2072, 0.8727], ["O", 0.724, 0.399, 0.8475], ["Ca", 0.5298, 0.1351, 0.6425], ["O", 0.2679, 0.6291, 0.8167], ["O", 0.0358, 0.2306, 0.6241], ["Ca", 0.1305, 0.4711, 0.9438], ["O", 0.7403, 0.5797, 0.7957], ["O", 0.0682, 0.9877, 0.7692], ["O", 0.9724, 0.4645, 0.8885], ["Ca", 0.009, 0.8207, 0.9406], ["Al", 0.2853, 0.7781, 0.95], ["Ca", 0.8426, 0.4696, 0.8109], ["O", 0.8217, 0.1436, 0.7281], ["Ca", 0.575, 0.343, 0.7222], ["Al", 0.8449, 0.4542, 0.6432], ["O", 0.0782, 0.2645, 0.6812], ["Ca", 0.8546, 0.1374, 0.6577], ["O", 0.5956, 0.6664, 0.6366], ["Ca", 0.7889, 0.6429, 0.7543], ["O", 0.7899, 0.0722, 0.7809], ["O", 0.6513, 0.8907, 0.8204], ["O", 0.2307, 0.6778, 0.8726], ["Al", 0.5644, 0.3991, 0.8441], ["O", 0.8309, 0.5917, 0.6567], ["O", 0.0928, 0.4518, 0.7509], ["O", 0.6158, 0.8346, 0.9073], ["O", 0.5865, 0.2451, 0.9672], ["Ca", 0.115, 0.4318, 0.6522], ["Ca", 0.8982, 0.9938, 0.7498], ["Ca", 0.0197, 0.8256, 0.7996], ["Al", 0.0441, 0.579, 0.7439], ["O", 0.1679, 0.3113, 0.964], ["Ca", 0.8681, 0.2797, 0.7638], ["O", 0.8543, 0.9374, 0.6681], ["O", 0.3965, 0.6857, 0.5756], ["O", 0.7121, 0.8013, 0.7662], ["O", 0.0025, 0.5233, 0.6252], ["O", 0.1946, 0.0271, 0.8689], ["O", 0.5918, 0.5634, 0.8518], ["O", 0.8195, 0.1606, 0.5744], ["O", 0.5586, 0.4628, 0.7552], ["O", 0.8335, 0.1762, 0.9632], ["Ca", 0.2263, 0.2696, 0.599], ["O", 0.9689, 0.3496, 0.8071], ["O", 0.3987, 0.2172, 0.6135], ["Ca", 0.8298, 0.6432, 0.858], ["O", 0.793, 0.6708, 0.5782], ["O", 0.1785, 0.8225, 0.5757], ["O", 0.4922, 0.4337, 0.5778], ["O", 0.4356, 0.9523, 0.6758], ["O", 0.908, 0.8067, 0.722], ["Al", 0.5552, 0.475, 0.7892], ["Ca", 0.587, 0.9886, 0.7328], ["Ca", 0.209, 0.8281, 0.6547], ["O", 0.9575, 0.953, 0.9092], ["Ca", 0.657, 0.005, 0.9385], ["O", 0.4526, 0.0885, 0.7257], ["O", 0.8564, 0.4714, 0.7388], ["O", 0.4853, 0.4902, 0.9602], ["Ca", 0.2392, 0.6871, 0.5993], ["O", 0.9785, 0.4985, 0.9644], ["Ca", 0.0871, 0.5126, 0.8435], ["Al", 0.6564, 0.8977, 0.7864], ["O", 0.5257, 0.7749, 0.7144], ["O", 0.4359, 0.0158, 0.8791], ["Ca", 0.3203, 0.3419, 0.9336], ["Ca", 0.595, 0.0187, 0.59], ["Ca", 0.7874, 0.9471, 0.8801], ["O", 0.4343, 0.5365, 0.7918], ["Ca", 0.2337, 0.9944, 0.6018], ["O", 0.6744, 0.8594, 0.9647], ["Ca", 0.6451, 0.6918, 0.9403], ["Ca", 0.58, 0.466, 0.6608], ["Ca", 0.4148, 0.8243, 0.898], ["O", 0.0271, 0.7547, 0.89], ["O", 0.4849, 0.2357, 0.6785], ["O", 0.1868, 0.6835, 0.9234], ["Ca", 0.9854, 0.1212, 0.9415], ["O", 0.6796, 0.0438, 0.6289], ["O", 0.7686, 0.2093, 0.9107], ["O", 0.5999, 0.2456, 0.5736], ["O", 0.3755, 0.9117, 0.6194], ["O", 0.0743, 0.0502, 0.577], ["Ca", 0.1337, 0.9034, 0.7353], ["O", 0.4972, 0.8533, 0.7701], ["O", 0.0043, 0.6574, 0.8318], ["Ca", 0.7189, 0.7784, 0.6993], ["O", 0.1583, 0.3747, 0.5741], ["O", 0.6567, 0.5469, 0.7002], ["O", 0.6865, 0.8751, 0.5771], ["Ca", 0.5088, 0.8264, 0.6455], ["O", 0.2104, 0.9788, 0.6906], ["O", 0.314, 0.6564, 0.9655], ["O", 0.9109, 0.8763, 0.8566], ["O", 0.8705, 0.3548, 0.6673], ["O", 0.0532, 0.0029, 0.9653], ["O", 0.2812, 0.6591, 0.656], ["Al", 0.0287, 0.9161, 0.8822], ["Ca", 0.326, 0.7281, 0.6972], ["Al", 0.9336, 0.289, 0.8941], ["O", 0.3482, 0.1732, 0.9164], ["Ca", 0.8857, 0.0333, 0.5979], ["Al", 0.5544, 0.3322, 0.5969], ["O", 0.0746, 0.3021, 0.9122]]}, "structure_after_r2scan": {"lattice_angstrom": [[9.567, 5.524, 0.0], [-9.567, 5.524, 0.0], [0.0, 0.0, 51.952]], "sites_fractional": [["Ga", 0.003, 0.5069, 0.5396], ["Ga", 0.1654, 0.8245, 0.5411], ["Ga", 0.0153, 0.0064, 0.5431], ["Ga", 0.1668, 0.3435, 0.5405], ["Ga", 0.343, 0.666, 0.5423], ["Ga", 0.3353, 0.1709, 0.5331], ["Ga", 0.4996, 0.4919, 0.5423], ["Ga", 0.6754, 0.8439, 0.5423], ["Ga", 0.5007, 0.0009, 0.5309], ["Ga", 0.6648, 0.3252, 0.5414], ["Ga", 0.8266, 0.6677, 0.5433], ["Ga", 0.8394, 0.1689, 0.5397], ["N", 0.1777, 0.6685, 0.5273], ["N", 0.3308, 0.9997, 0.5274], ["N", 0.1704, 0.1745, 0.5274], ["N", 0.3404, 0.5007, 0.5281], ["N", 0.5057, 0.8361, 0.5274], ["N", 0.5048, 0.3336, 0.5269], ["N", 0.661, 0.6676, 0.5295], ["N", 0.8456, 0.0034, 0.5285], ["N", 0.6704, 0.1664, 0.5264], ["N", 0.8268, 0.4992, 0.529], ["N", 0.0012, 0.8327, 0.5294], ["N", 0.9993, 0.3377, 0.5269], ["Ga", 0.1685, 0.6664, 0.4904], ["Ga", 0.3302, 0.9981, 0.4885], ["Ga", 0.1639, 0.1675, 0.4897], ["Ga", 0.3346, 0.5001, 0.4908], ["Ga", 0.5006, 0.8297, 0.4896], ["Ga", 0.503, 0.3365, 0.4894], ["Ga", 0.666, 0.6667, 0.4915], ["Ga", 0.8352, 1.0, 0.491], ["Ga", 0.6704, 0.1699, 0.489], ["Ga", 0.8327, 0.5009, 0.4912], ["Ga", 0.9988, 0.8328, 0.4915], ["Ga", 0.0002, 0.3345, 0.4901], ["N", 0.0, 0.5, 0.4778], ["N", 0.1667, 0.8333, 0.4778], ["N", 0.0, 0.0, 0.4778], ["N", 0.1667, 0.3333, 0.4778], ["N", 0.3333, 0.6667, 0.4778], ["N", 0.3333, 0.1667, 0.4778], ["N", 0.5, 0.5, 0.4778], ["N", 0.6667, 0.8333, 0.4778], ["N", 0.5, 0.0, 0.4778], ["N", 0.6667, 0.3333, 0.4778], ["N", 0.8333, 0.6667, 0.4778], ["N", 0.8333, 0.1667, 0.4778], ["Ga", 0.0, 0.5, 0.4401], ["Ga", 0.1667, 0.8333, 0.4401], ["Ga", 0.0, 0.0, 0.4401], ["Ga", 0.1667, 0.3333, 0.4401], ["Ga", 0.3333, 0.6667, 0.4401], ["Ga", 0.3333, 0.1667, 0.4401], ["Ga", 0.5, 0.5, 0.4401], ["Ga", 0.6667, 0.8333, 0.4401], ["Ga", 0.5, 0.0, 0.4401], ["Ga", 0.6667, 0.3333, 0.4401], ["Ga", 0.8333, 0.6667, 0.4401], ["Ga", 0.8333, 0.1667, 0.4401], ["N", 0.1667, 0.6667, 0.4278], ["N", 0.3333, 1.0, 0.4278], ["N", 0.1667, 0.1667, 0.4278], ["N", 0.3333, 0.5, 0.4278], ["N", 0.5, 0.8333, 0.4278], ["N", 0.5, 0.3333, 0.4278], ["N", 0.6667, 0.6667, 0.4278], ["N", 0.8333, 1.0, 0.4278], ["N", 0.6667, 0.1667, 0.4278], ["N", 0.8333, 0.5, 0.4278], ["N", 0.0, 0.8333, 0.4278], ["N", 1.0, 0.3333, 0.4278], ["Ga", 0.1667, 0.6667, 0.3901], ["Ga", 0.3333, 1.0, 0.3901], ["Ga", 0.1667, 0.1667, 0.3901], ["Ga", 0.3333, 0.5, 0.3901], ["Ga", 0.5, 0.8333, 0.3901], ["Ga", 0.5, 0.3333, 0.3901], ["Ga", 0.6667, 0.6667, 0.3901], ["Ga", 0.8333, 1.0, 0.3901], ["Ga", 0.6667, 0.1667, 0.3901], ["Ga", 0.8333, 0.5, 0.3901], ["Ga", 0.0, 0.8333, 0.3901], ["Ga", 1.0, 0.3333, 0.3901], ["N", 0.0, 0.5, 0.3778], ["N", 0.1667, 0.8333, 0.3778], ["N", 0.0, 0.0, 0.3778], ["N", 0.1667, 0.3333, 0.3778], ["N", 0.3333, 0.6667, 0.3778], ["N", 0.3333, 0.1667, 0.3778], ["N", 0.5, 0.5, 0.3778], ["N", 0.6667, 0.8333, 0.3778], ["N", 0.5, 0.0, 0.3778], ["N", 0.6667, 0.3333, 0.3778], ["N", 0.8333, 0.6667, 0.3778], ["N", 0.8333, 0.1667, 0.3778], ["Ga", 0.0, 0.5, 0.3401], ["Ga", 0.1667, 0.8333, 0.3401], ["Ga", 0.0, 0.0, 0.3401], ["Ga", 0.1667, 0.3333, 0.3401], ["Ga", 0.3333, 0.6667, 0.3401], ["Ga", 0.3333, 0.1667, 0.3401], ["Ga", 0.5, 0.5, 0.3401], ["Ga", 0.6667, 0.8333, 0.3401], ["Ga", 0.5, 0.0, 0.3401], ["Ga", 0.6667, 0.3333, 0.3401], ["Ga", 0.8333, 0.6667, 0.3401], ["Ga", 0.8333, 0.1667, 0.3401], ["N", 0.1667, 0.6667, 0.3278], ["N", 0.3333, 1.0, 0.3278], ["N", 0.1667, 0.1667, 0.3278], ["N", 0.3333, 0.5, 0.3278], ["N", 0.5, 0.8333, 0.3278], ["N", 0.5, 0.3333, 0.3278], ["N", 0.6667, 0.6667, 0.3278], ["N", 0.8333, 1.0, 0.3278], ["N", 0.6667, 0.1667, 0.3278], ["N", 0.8333, 0.5, 0.3278], ["N", 0.0, 0.8333, 0.3278], ["N", 1.0, 0.3333, 0.3278], ["H", 0.3333, 1.0, 0.3081], ["H", 0.1667, 0.1667, 0.3081], ["H", 0.3333, 0.5, 0.3081], ["H", 0.5, 0.8333, 0.3081], ["H", 0.6667, 0.6667, 0.3081], ["H", 0.6667, 0.1667, 0.3081], ["H", 0.8333, 0.5, 0.3081], ["H", 0.0, 0.8333, 0.3081], ["H", 1.0, 0.3333, 0.3081], ["Ga", 0.9929, 0.497, 0.9995], ["Ga", 0.1635, 0.8323, 0.001], ["Ga", 0.0015, 0.9963, 0.999], ["Ga", 0.1654, 0.3322, 0.998], ["Ga", 0.3286, 0.6636, 0.9999], ["Ga", 0.33, 0.1696, 0.0081], ["Ga", 0.4947, 0.5006, 0.9953], ["Ga", 0.6691, 0.8342, 0.9994], ["Ga", 0.5028, 0.0009, 0.0071], ["Ga", 0.6557, 0.3235, 0.9981], ["Ga", 0.8251, 0.6608, 0.9972], ["Ga", 0.8359, 0.1659, 0.9984], ["N", 0.1626, 0.6655, 0.0126], ["N", 0.334, 0.002, 0.0134], ["N", 0.163, 0.1668, 0.0134], ["N", 0.3318, 0.4989, 0.0113], ["N", 0.4971, 0.831, 0.0126], ["N", 0.4981, 0.3369, 0.0119], ["N", 0.6605, 0.6626, 0.0113], ["N", 0.8364, 0.0004, 0.0121], ["N", 0.6695, 0.1666, 0.0131], ["N", 0.8223, 0.493, 0.0113], ["N", 0.9955, 0.827, 0.0122], ["N", 0.0002, 0.3328, 0.012], ["Ga", 0.1656, 0.6654, 0.0497], ["Ga", 0.332, 0.9985, 0.0517], ["Ga", 0.1629, 0.167, 0.0507], ["Ga", 0.3336, 0.4991, 0.0488], ["Ga", 0.4999, 0.8305, 0.0504], ["Ga", 0.5033, 0.3378, 0.05], ["Ga", 0.666, 0.6654, 0.0487], ["Ga", 0.8339, 0.0005, 0.0493], ["Ga", 0.6702, 0.1695, 0.0505], ["Ga", 0.8323, 0.5002, 0.0488], ["Ga", 0.9977, 0.8317, 0.0494], ["Ga", 0.0004, 0.3335, 0.0491], ["N", 0.0, 0.5, 0.0623], ["N", 0.1667, 0.8333, 0.0623], ["N", 0.0, 0.0, 0.0623], ["N", 0.1667, 0.3333, 0.0623], ["N", 0.3333, 0.6667, 0.0623], ["N", 0.3333, 0.1667, 0.0623], ["N", 0.5, 0.5, 0.0623], ["N", 0.6667, 0.8333, 0.0623], ["N", 0.5, 0.0, 0.0623], ["N", 0.6667, 0.3333, 0.0623], ["N", 0.8333, 0.6667, 0.0623], ["N", 0.8333, 0.1667, 0.0623], ["Ga", 0.0, 0.5, 0.1], ["Ga", 0.1667, 0.8333, 0.1], ["Ga", 0.0, 0.0, 0.1], ["Ga", 0.1667, 0.3333, 0.1], ["Ga", 0.3333, 0.6667, 0.1], ["Ga", 0.3333, 0.1667, 0.1], ["Ga", 0.5, 0.5, 0.1], ["Ga", 0.6667, 0.8333, 0.1], ["Ga", 0.5, 0.0, 0.1], ["Ga", 0.6667, 0.3333, 0.1], ["Ga", 0.8333, 0.6667, 0.1], ["Ga", 0.8333, 0.1667, 0.1], ["N", 0.1667, 0.6667, 0.1123], ["N", 0.3333, 1.0, 0.1123], ["N", 0.1667, 0.1667, 0.1123], ["N", 0.3333, 0.5, 0.1123], ["N", 0.5, 0.8333, 0.1123], ["N", 0.5, 0.3333, 0.1123], ["N", 0.6667, 0.6667, 0.1123], ["N", 0.8333, 1.0, 0.1123], ["N", 0.6667, 0.1667, 0.1123], ["N", 0.8333, 0.5, 0.1123], ["N", 0.0, 0.8333, 0.1123], ["N", 1.0, 0.3333, 0.1123], ["Ga", 0.1667, 0.6667, 0.15], ["Ga", 0.3333, 1.0, 0.15], ["Ga", 0.1667, 0.1667, 0.15], ["Ga", 0.3333, 0.5, 0.15], ["Ga", 0.5, 0.8333, 0.15], ["Ga", 0.5, 0.3333, 0.15], ["Ga", 0.6667, 0.6667, 0.15], ["Ga", 0.8333, 1.0, 0.15], ["Ga", 0.6667, 0.1667, 0.15], ["Ga", 0.8333, 0.5, 0.15], ["Ga", 0.0, 0.8333, 0.15], ["Ga", 1.0, 0.3333, 0.15], ["N", 0.0, 0.5, 0.1623], ["N", 0.1667, 0.8333, 0.1623], ["N", 0.0, 0.0, 0.1623], ["N", 0.1667, 0.3333, 0.1623], ["N", 0.3333, 0.6667, 0.1623], ["N", 0.3333, 0.1667, 0.1623], ["N", 0.5, 0.5, 0.1623], ["N", 0.6667, 0.8333, 0.1623], ["N", 0.5, 0.0, 0.1623], ["N", 0.6667, 0.3333, 0.1623], ["N", 0.8333, 0.6667, 0.1623], ["N", 0.8333, 0.1667, 0.1623], ["Ga", 0.0, 0.5, 0.2], ["Ga", 0.1667, 0.8333, 0.2], ["Ga", 0.0, 0.0, 0.2], ["Ga", 0.1667, 0.3333, 0.2], ["Ga", 0.3333, 0.6667, 0.2], ["Ga", 0.3333, 0.1667, 0.2], ["Ga", 0.5, 0.5, 0.2], ["Ga", 0.6667, 0.8333, 0.2], ["Ga", 0.5, 0.0, 0.2], ["Ga", 0.6667, 0.3333, 0.2], ["Ga", 0.8333, 0.6667, 0.2], ["Ga", 0.8333, 0.1667, 0.2], ["N", 0.1667, 0.6667, 0.2123], ["N", 0.3333, 1.0, 0.2123], ["N", 0.1667, 0.1667, 0.2123], ["N", 0.3333, 0.5, 0.2123], ["N", 0.5, 0.8333, 0.2123], ["N", 0.5, 0.3333, 0.2123], ["N", 0.6667, 0.6667, 0.2123], ["N", 0.8333, 1.0, 0.2123], ["N", 0.6667, 0.1667, 0.2123], ["N", 0.8333, 0.5, 0.2123], ["N", 0.0, 0.8333, 0.2123], ["N", 1.0, 0.3333, 0.2123], ["H", 0.3333, 1.0, 0.2319], ["H", 0.1667, 0.1667, 0.2319], ["H", 0.3333, 0.5, 0.2319], ["H", 0.5, 0.8333, 0.2319], ["H", 0.6667, 0.6667, 0.2319], ["H", 0.6667, 0.1667, 0.2319], ["H", 0.8333, 0.5, 0.2319], ["H", 0.0, 0.8333, 0.2319], ["H", 1.0, 0.3333, 0.2319], ["O", 0.5165, 0.3342, 0.8064], ["O", 0.6888, 0.3901, 0.6235], ["O", 0.9103, 0.2497, 0.8617], ["O", 0.8176, 0.6686, 0.9624], ["Al", 0.0597, 0.6273, 0.8982], ["Al", 0.348, 0.1194, 0.8808], ["Ca", 0.8014, 0.3361, 0.9433], ["O", 0.2292, 0.9175, 0.8123], ["Ca", 0.2941, 0.7921, 0.7904], ["Ca", 0.9149, 0.6484, 0.6979], ["Ca", 0.9697, 0.3488, 0.7077], ["Ca", 0.9722, 0.6829, 0.5975], ["Ca", 0.2929, 0.1326, 0.8079], ["Ca", 0.8511, 0.1264, 0.8227], ["Ca", 0.0939, 0.0894, 0.6805], ["O", 0.0917, 0.7311, 0.7637], ["Ca", 0.8526, 0.7989, 0.6415], ["Ca", 0.1926, 0.4504, 0.7894], ["O", 0.3725, 0.218, 0.8518], ["Ca", 0.5885, 0.667, 0.5935], ["Ca", 0.1729, 0.8224, 0.8502], ["O", 0.1187, 0.6559, 0.7114], ["O", 0.0743, 0.8721, 0.6285], ["Al", 0.4134, 0.0885, 0.6943], ["Ca", 0.3968, 0.11, 0.9464], ["Ca", 0.9733, 0.3611, 0.595], ["Ca", 0.482, 0.6637, 0.8274], ["O", 0.0114, 0.5433, 0.5732], ["O", 0.4304, 0.9377, 0.9362], ["O", 0.2073, 0.8717, 0.9666], ["Ca", 0.4999, 0.6573, 0.7506], ["Ca", 0.68, 0.2179, 0.8761], ["O", 0.6856, 0.3793, 0.8506], ["Ca", 0.5443, 0.1549, 0.6426], ["O", 0.2565, 0.6187, 0.8171], ["O", 0.041, 0.2437, 0.6244], ["Ca", 0.1382, 0.4866, 0.9425], ["O", 0.7504, 0.5925, 0.7926], ["O", 0.1034, 0.0274, 0.7748], ["O", 0.9472, 0.4452, 0.9036], ["Ca", 0.0062, 0.8202, 0.9428], ["Al", 0.2863, 0.794, 0.9497], ["Ca", 0.801, 0.4462, 0.8128], ["O", 0.8349, 0.15, 0.7284], ["Ca", 0.6011, 0.3638, 0.7212], ["Al", 0.8525, 0.4669, 0.6428], ["O", 0.0856, 0.2855, 0.6823], ["Ca", 0.8699, 0.1529, 0.6568], ["O", 0.6133, 0.687, 0.637], ["Ca", 0.7917, 0.6537, 0.7508], ["O", 0.7919, 0.0783, 0.7809], ["O", 0.6546, 0.8908, 0.8195], ["O", 0.1835, 0.6606, 0.8739], ["Al", 0.5245, 0.3678, 0.8411], ["O", 0.8436, 0.6069, 0.6567], ["O", 0.097, 0.4644, 0.7517], ["O", 0.5885, 0.8171, 0.9066], ["O", 0.5999, 0.2548, 0.9652], ["Ca", 0.1217, 0.4486, 0.6525], ["Ca", 0.9182, 0.0152, 0.7527], ["Ca", 0.0, 0.8003, 0.7986], ["Al", 0.0516, 0.5908, 0.7426], ["O", 0.168, 0.3209, 0.9631], ["Ca", 0.8719, 0.2905, 0.7639], ["O", 0.8706, 0.9549, 0.6693], ["O", 0.3954, 0.6841, 0.5761], ["O", 0.7204, 0.8144, 0.7639], ["O", 0.01, 0.533, 0.6251], ["O", 0.1771, 0.9749, 0.88], ["O", 0.5572, 0.5366, 0.8471], ["O", 0.8236, 0.1709, 0.5743], ["O", 0.5647, 0.4761, 0.7529], ["O", 0.8275, 0.1666, 0.9635], ["Ca", 0.2289, 0.276, 0.6004], ["O", 0.9539, 0.3527, 0.8055], ["O", 0.4049, 0.2264, 0.6138], ["Ca", 0.7915, 0.6338, 0.8573], ["O", 0.7982, 0.6794, 0.5777], ["O", 0.1866, 0.8291, 0.5755], ["O", 0.4984, 0.4428, 0.578], ["O", 0.4503, 0.9739, 0.6754], ["O", 0.9395, 0.8505, 0.7237], ["Al", 0.5636, 0.484, 0.7869], ["Ca", 0.5982, 0.9999, 0.7341], ["Ca", 0.2279, 0.8525, 0.6541], ["O", 0.9336, 0.9386, 0.9129], ["Ca", 0.6493, 0.9873, 0.9391], ["O", 0.4701, 0.1067, 0.7265], ["O", 0.8648, 0.4853, 0.7358], ["O", 0.4824, 0.488, 0.96], ["Ca", 0.2479, 0.6997, 0.6007], ["O", 0.9778, 0.4908, 0.965], ["Ca", 0.0666, 0.4986, 0.8423], ["Al", 0.6601, 0.902, 0.7858], ["O", 0.533, 0.7899, 0.7141], ["O", 0.4599, 0.0448, 0.8781], ["Ca", 0.3196, 0.3542, 0.9298], ["Ca", 0.5993, 0.0309, 0.5901], ["Ca", 0.7779, 0.9515, 0.8851], ["O", 0.4352, 0.5363, 0.7903], ["Ca", 0.2413, 0.004, 0.6009], ["O", 0.6645, 0.8457, 0.9653], ["Ca", 0.6471, 0.6852, 0.9406], ["Ca", 0.6018, 0.4948, 0.6621], ["Ca", 0.3967, 0.8324, 0.8961], ["O", 0.9615, 0.712, 0.8937], ["O", 0.5041, 0.2582, 0.6796], ["O", 0.1757, 0.7024, 0.9242], ["Ca", 0.9861, 0.1282, 0.9411], ["O", 0.6941, 0.0563, 0.6283], ["O", 0.7984, 0.1569, 0.9087], ["O", 0.6008, 0.2509, 0.574], ["O", 0.3909, 0.9296, 0.6188], ["O", 0.0756, 0.0533, 0.5771], ["Ca", 0.1605, 0.9337, 0.7383], ["O", 0.4979, 0.8546, 0.7704], ["O", 0.9701, 0.6397, 0.832], ["Ca", 0.7392, 0.8137, 0.702], ["O", 0.158, 0.3718, 0.5742], ["O", 0.6868, 0.5846, 0.7019], ["O", 0.6871, 0.883, 0.5769], ["Ca", 0.5235, 0.8443, 0.6453], ["O", 0.2277, 0.9984, 0.6925], ["O", 0.3144, 0.6709, 0.9649], ["O", 0.8926, 0.8699, 0.8603], ["O", 0.872, 0.3618, 0.6663], ["O", 0.0467, 0.0071, 0.9656], ["O", 0.2925, 0.6783, 0.6546], ["Al", 0.9994, 0.8887, 0.8867], ["Ca", 0.3372, 0.7458, 0.6962], ["Al", 0.9582, 0.2926, 0.8947], ["O", 0.3774, 0.2088, 0.9108], ["Ca", 0.8873, 0.0441, 0.5975], ["Al", 0.5588, 0.3419, 0.597], ["O", 0.1066, 0.3153, 0.9109]]}, "definitions": "The barrier for holes is the channel's valence edge less the insulator's, and that for electrons is the insulator's conduction edge less the channel's. By our own rule, the glass's valence edge passes over one filled level for every 20 anions, which in oxides usually puts it 0.2 to 0.7 eV under the highest, and with nitrogen can put it further. Its conduction edge passes over up to as many empty levels that are spread over fewer than ten atoms.", "run_times": ["r²SCAN and HSE06 on the channel's crystal (4 atoms): 11 s on 16 vCPUs (Intel Xeon).", "melt, quench and vibrations of the glass with PET-MAD, 6 runs (105 atoms): 868 to 1,106 s each on 4 vCPUs (Intel Xeon).", "r²SCAN relaxation of the glass in the DFT code, 6 runs (105 atoms): 165 to 1,285 s each on 16 vCPUs (AMD EPYC, Intel Xeon).", "levels of the glass in the DFT code, once with HSE06 and twice with dielectric-dependent PBE0, 6 runs (105 atoms): 222 to 807 s each on 16 vCPUs (AMD EPYC, Intel Xeon).", "melt and quench of the insulator on the channel with PET-MAD, 10 runs (303 atoms): 1,253 to 3,545 s each on 16 vCPUs (AMD EPYC).", "r²SCAN relaxation of the stack in the DFT code, 10 runs (393 atoms): 460 to 1,473 s each on 16 vCPUs (AMD EPYC, Intel Xeon)."]}